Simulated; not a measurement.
{"formula": "Ba3CrN3", "space_group": "P6_3/m", "property": "Seebeck coefficient against doping and temperature", "of": {"carriers": "electrons"}, "method": {"name": "Boltzmann equation at a constant relaxation time, on r²SCAN's bands with spin–orbit coupling", "program": "The DFT code and BoltzTraP2 26.3.1", "known_error": "In our tests on six undoped semimetals at 300 K, it had the wrong sign in four, and missed the measured coefficients by 9 to 177 μV/K. In later tests with the DFT code on ScAs and WSi₂, whose bands overlap by over 1 eV, it had the right signs, and missed their small coefficients by up to 7 μV/K. Our only test on a doped crystal whose bands overlap by over 0.1 eV in r²SCAN was Cu₃SbSe₄, which is really a semiconductor, and there it missed measured coefficients by up to 340 μV/K."}, "notes": ["BoltzTraP2 interpolated the bands from 437 k-points that symmetry leaves distinct, and misses further points near the edges by about 6 meV.", "Each mass is that of one parabolic band with as many electrons and the same conductivity or Seebeck coefficient. Those are of the electrons alone, and count the undoped crystal's own among them. The Seebeck mass is null where no such band was found.", "While one sign of carrier conducts, the coefficient depends on how the relaxation time changes with energy, and not on its length. The second set of values has scattering in proportion to the density of states, which in doped crystals missed measurements by more, nearly always falling short, and sometimes had the wrong sign. Among undoped semimetals it had the measured sign in CoSi, NbP, NbAs, TaAs and ScAs, but on r²SCAN's bands not in Fe₂VAl.", "Doping only moves the Fermi level in the static crystal's bands, which is crude at 10²¹ per cm³. Phonon drag and polarons are left out, and whether the crystal can be so doped or so heated isn't calculated."], "caution": "Some of these results are doubtful; see the notes after them.", "structure": {"cell": {"a": 8.345, "c": 5.44}, "sites": [["Ba", "6h", 0.3616, 0.0794, 0.25], ["Cr", "2c", "1/3", "2/3", 0.25], ["N", "6h", 0.1354, 0.6801, 0.25]], "relaxed_in": "r²SCAN", "starting_structure": "a calculated one from the Materials Project"}, "values": {"net_doping_per_cm3": [1e+18, 1e+19, 1e+20, 1e+21], "seebeck_coefficient_microvolt_per_K": {"300 K": [-14, -13, -12, 0], "600 K": [-21, -21, -21, -6], "900 K": [-29, -29, -28, -13]}, "seebeck_coefficient_with_scattering_by_density_of_states_microvolt_per_K": {"300 K": [-19, -19, -17, 1], "600 K": [-38, -38, -38, -10], "900 K": [-51, -51, -49, -17]}, "seebeck_coefficient_by_axis_microvolt_per_K": {"a": {"300 K": [-24, -24, -22, -13], "600 K": [-41, -41, -40, -26], "900 K": [-44, -44, -45, -41]}, "c": {"300 K": [-13, -13, -11, 1], "600 K": [-20, -20, -20, -5], "900 K": [-28, -28, -27, -11]}}, "conductivity_over_relaxation_time_1e18_per_ohm_m_s": {"300 K": [29, 29, 30, 39], "600 K": [30, 30, 30, 38], "900 K": [30, 30, 31, 37]}, "conductivity_over_relaxation_time_by_axis_1e18_per_ohm_m_s": {"a": {"300 K": [2.6, 2.6, 2.8, 4.4], "600 K": [2.6, 2.7, 2.8, 4.4], "900 K": [2.8, 2.8, 3.0, 4.4]}, "c": {"300 K": [82, 82, 85, 110], "600 K": [83, 84, 86, 110], "900 K": [84, 85, 87, 100]}}, "undoped_seebeck_coefficient_microvolt_per_K": {"300 K": -14, "600 K": -21, "900 K": -29}, "undoped_seebeck_coefficient_with_scattering_by_density_of_states_microvolt_per_K": {"300 K": -19, "600 K": -38, "900 K": -51}, "undoped_seebeck_coefficient_by_axis_microvolt_per_K": {"a": {"300 K": -24, "600 K": -41, "900 K": -44}, "c": {"300 K": -13, "600 K": -20, "900 K": -28}}, "undoped_conductivity_over_relaxation_time_1e18_per_ohm_m_s": {"300 K": 29, "600 K": 30, "900 K": 30}, "undoped_conductivity_over_relaxation_time_by_axis_1e18_per_ohm_m_s": {"a": {"300 K": 2.6, "600 K": 2.6, "900 K": 2.8}, "c": {"300 K": 82, "600 K": 83, "900 K": 84}}, "undoped_carriers_of_each_sign_per_cm3": {"300 K": 1.4e+20, "600 K": 2.2e+20, "900 K": 3.1e+20}, "fermi_level_above_the_conduction_band_bottom_eV": {"300 K": [0.04, 0.04, 0.06, 0.27], "600 K": [0.05, 0.05, 0.07, 0.27], "900 K": [0.05, 0.06, 0.07, 0.27]}, "conductivity_mass_in_electron_masses": {"300 K": [0.25, 0.26, 0.3, 0.75], "600 K": [0.38, 0.39, 0.41, 0.78], "900 K": [0.5, 0.5, 0.52, 0.84]}, "seebeck_mass_in_electron_masses": {"300 K": [0.82, 0.81, 0.71, null], "600 K": [0.75, 0.75, 0.72, 0.27], "900 K": [0.66, 0.66, 0.64, 0.36]}, "highest_power_factor_over_relaxation_time_1e10_W_per_m_K2_s": {"300 K": 0.64, "600 K": 1.4, "900 K": 2.5}, "doping_at_that_power_factor_per_cm3": {"300 K": 5e+20, "600 K": 2e+20, "900 K": 1e+17}, "seebeck_coefficient_at_that_power_factor_microvolt_per_K": {"300 K": -14, "600 K": -21, "900 K": -29}, "overlap_of_these_bands_eV": 0.3}, "ground_state": {"method": "r²SCAN", "program": "dft", "energy_above_hull_meV_per_atom": 0, "magnetic_order": "none"}, "notes_on_the_results": {"notes": ["The undoped crystal's own electrons and holes change the coefficient by 10 μV/K or more up to 10²⁰ per cm³ at 300 K, up to 10²¹ at 600 K and up to 10²¹ at 900 K, and the second set's often at heavier doping and lower temperature too. Those values hang on the overlap, and on giving electrons and holes the same relaxation time. r²SCAN can close a real gap. HSE06 gives these bands no gap.", "The bands have an overlap of 0.30 eV, against an overlap of 0.31 eV without spin–orbit coupling. A narrow gap or an overlap can change much with the method, and these results with it.", "Within 0.3 eV of their bottom, the conduction bands have minima at L (3 valleys). Valleys with a barrier of under 15 meV between them count as one.", "If the real crystal has a gap, even HSE06 may leave it too narrow or closed, since the structure was relaxed without one, which can move the bonds that set it.", "The undoped values hang on the overlap, and the coefficient above all on the assumption that electrons and holes have the same relaxation time.", "The values without an axis are for grains of all orientations side by side. It can conduct under 5% as well in the plane of a and b as it does at best, so the coefficient there is of little use, and a few carriers of the other sign can set it.", "The highest power factor is sought among the dopings of 10¹⁷ to 10²¹ per cm³ that give the coefficient the carriers' own sign, and leave the Fermi level within 0.5 eV of the overlap. At 900 K it is still rising at one of those limits. At 300, 600 and 900 K its coefficient is under 100 μV/K in size, so the carriers' own conduction of heat would leave a poor thermoelectric.", "The remaining notes are on the crystal's structure and ground state.", "The ground state's bands, in r²SCAN, touch or overlap only slightly, and that functional can close a real gap."]}, "run_times": {"this_property": ["r²SCAN+SOC single point with band energies, 4 runs (14 atoms, 200 k-points): from 24 s (bands at 20 k-points) to 1.7 min (bands at 250 k-points) on 16 vCPUs (AMD EPYC), summing to 3.6 min.", "BoltzTraP2, band interpolation and Boltzmann transport (14 atoms, 12 bands, 437 irreducible k-points): 13 s on 4 vCPUs (Intel Xeon).", "BoltzTraP2, band interpolation and search for valleys (14 atoms, 12 bands, 437 irreducible k-points): 9 s on 4 vCPUs (Intel Xeon).", "Together these used 59 vCPU-minutes."]}}